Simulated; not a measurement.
{"formula": "NaAgF4", "space_group": "I4/mcm", "property": "surface energy and band edges", "of": {"face": "(0 0 1)", "termination": "half a plane of Na, with 2 F at 1.28 Å beneath it as cut"}, "method": {"name": "r²SCAN on a slab, with HSE06 for the band edges that are marked so", "program": "dft", "known_error": "In our tests on ten faces, ionisation energies were on average 0.4 eV off in HSE06 and 0.8 in r²SCAN, and up to 1.1 and 1.7 too low (MgO), and seven faces' affinities 0.3 and 0.4 eV off on average, and up to 0.9 and 1.2; the surface energy is untested."}, "notes": ["The cut leaves half of one plane on each side, and a face that ends in a whole plane can have very different values.", "The cut breaks 26.5 Na–F (2.39 Å) bonds per nm², for the two new faces together.", "The slab is bare and stoichiometric. A learned potential (PET-OMat) chose its cut and starting positions, from which r²SCAN relaxed it, with its middle held. A reconstruction may have been missed.", "The remaining notes are on the crystal's structure and ground state.", "In our tests on oxides and fluorides of Cu or Ag that is beyond divalent, the gap in r²SCAN was typically 45 to 65% narrower than HSE06's, which may itself be too wide."], "structure": {"cell": {"a": 5.498, "c": 10.462}, "sites": [["Na", "4a", 0, 0, 0.25], ["Ag", "4d", 0, 0.5, 0], ["F", "16l", 0.1791, 0.6791, 0.1273]], "relaxed_in": "r²SCAN", "starting_structure": "a measured one from the Crystallography Open Database", "slab": {"atoms": 36, "thickness_A": 15.7, "surface_cell": {"a": 5.5, "b": 5.5, "gamma": 90.0}}}, "values": {"surface_energy_J_per_m2": 0.5, "ionisation_energy_eV": 6.63, "electron_affinity_eV": 4.79, "ionisation_energy_hse06_eV": 7.86, "electron_affinity_hse06_eV": 4.41, "gap_at_face_eV": 1.84, "tensile_surface_stress_averaged_over_directions_N_per_m": -0.7, "outer_atoms_move_out_from_slab_middle_A": {"Na": -0.45}}, "ground_state": {"method": "r²SCAN", "program": "dft", "energy_above_hull_meV_per_atom": 0, "magnetic_order": "none"}, "notes_on_the_results": {"notes": ["Another cut of this face gives 0.49 J/m²."]}, "run_times": {"this_property": ["The learned potential PET-OMat, first guess at the structure, which DFT may not use (12 atoms): 7 s on 4 vCPUs (Intel Xeon).", "The learned potential PET-OMat, screening and relaxations of candidate slabs, 3 runs (at most 128 atoms): from 1.7 min (1 face) to 9.2 min (12 faces) on 16 vCPUs (AMD EPYC), summing to 14 min.", "r²SCAN relaxation in a fixed cell, 7 runs (cell with vacuum): from 8 s (36 atoms, 9 k-points, 2 steps) to 31 s (72 atoms, 9 k-points, 5 steps) on 16 vCPUs (AMD EPYC), summing to 2.3 min.", "r²SCAN relaxation in a fixed cell (24 atoms, 9 k-points, cell with vacuum, 6 steps): 33 s on 4 vCPUs (AMD EPYC).", "r²SCAN single point, 12 runs: from 9 s (12 atoms, 80 k-points) to 48 s (48 atoms, 8 k-points, cell with vacuum) on 4 vCPUs (AMD EPYC), summing to 4.4 min.", "r²SCAN single point, 3 runs (cell with vacuum): from 19 s (48 atoms, 12 k-points) to 30 s (72 atoms, 12 k-points) on 16 vCPUs (AMD EPYC), summing to 70 s.", "r²SCAN single point with band energies, 4 runs (cell with vacuum): from 18 s (36 atoms, 16 k-points, bands at 17 k-points) to 49 s (72 atoms, 12 k-points, bands at 16 k-points) on 16 vCPUs (AMD EPYC), summing to 2.2 min.", "r²SCAN single point with band energies (12 atoms, 75 k-points, bands at 1 k-point): 6 s on 4 vCPUs (AMD EPYC).", "HSE06 single point with band energies (12 atoms, 75 k-points, bands at 3 k-points): 16 s on 16 vCPUs (AMD EPYC).", "HSE06 single point, 4 runs (cell with vacuum): from 18 s (24 atoms, 9 k-points) to 72 s (48 atoms, 6 k-points) on 16 vCPUs (AMD EPYC), summing to 2.8 min.", "Together these used 6.3 vCPU-hours.", "These runs were for 4 cuts of its faces together."]}}